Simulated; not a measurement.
{"formula": "W8Mn", "space_group": "I4/mmm", "property": "orbital make-up of the electronic states", "method": {"name": "r²SCAN, with Löwdin's projections of the states", "program": "our DFT code", "known_error": "In our tests on 61 crystals, our DFT code and VASP agreed within 0.05 eV on a centre and 1 point on a share nine times in ten, but another choice of orbitals often changes a share by 10 to 60% of itself, and typically moves a centre by 0.1 eV, or by 0.3 for an early metal's d and 0.7 for a metal's p."}, "notes": ["Our DFT code projects the states on free atoms' orbitals, made orthogonal by Löwdin's method, and our own script averages over energy, so counts and shares are approximate.", "A shell's centre is the mean energy of the middle 80% of its filled states, over all its element's atoms, and its marks are the means around their 10% and 90% points. Its count includes its share of the bonds, so a formally empty shell has one too.", "Energies are from the Fermi level, and states are counted down to −12 eV, or −17 for W 5d. A shell may have gaps between its marks, so its centre is a mean and needn't be a level. Weight in a distant band can pull a mark far out, and the centre too.", "Densities of states are of both spins, and are converged to about 5%, except beside narrow peaks and in dips. Those at the Fermi level are averaged over about 0.1 eV, so beside a steep edge they take in its tail.", "The rest of the states lies in shells that aren't named, such as most elements' outer s, or in no orbital, as between the atoms. Most metals' empty p shells aren't projected on, so their neighbours' counts and shares take in part of that weight.", "These states are calculated without spin–orbit coupling, which would split W 5d.", "The remaining notes are on the crystal's structure and ground state.", "r²SCAN can give a metal moments that are too large, or that the real one lacks, and can choose the wrong order."], "caution": "The crystal's structure or ground state is in some doubt; see the notes after the results.", "values": {"filled_shells": {"W 5d": {"electrons_per_atom": 4.9, "centre_eV": -3.03, "lower_mark_eV": -5.3, "upper_mark_eV": -1.0}, "Mn 3d": {"electrons_per_atom": 5.6, "centre_eV": -2.47, "lower_mark_eV": -4.3, "upper_mark_eV": -0.7}}, "states_at_the_fermi_level_per_eV_per_atom": 0.51, "mean_states_per_eV_per_atom_in_ranges_from_the_fermi_level": {"−1.5 to 0 eV": 0.68, "−0.3 to 0 eV": 0.54, "0 to 0.3 eV": 0.52, "0 to 1.5 eV": 0.61}, "shares_at_the_fermi_level_percent": {"W 5d": 69, "Mn 3d": 15, "the rest": 16}, "states_at_the_fermi_level_per_eV_per_atom_of_its_element": {"W 5d": 0.39, "Mn 3d": 0.67}}, "structure": {"cell": {"a": 9.419, "c": 3.166}, "sites": [["W", "8h", 0.3344, 0.3344, 0], ["W", "8i", 0.331, 0, 0], ["Mn", "2a", 0, 0, 0]], "relaxed_in": "r²SCAN", "starting_structure": "a calculated one from the Alexandria database"}, "ground_state": {"method": "r²SCAN", "program": "our DFT code", "energy_above_hull_meV_per_atom": 84, "magnetic_order": "ferromagnetic", "kind_of_order_is_decided_in_this_method": false}, "notes_on_the_results": {"notes": ["Within 1.5 eV of the Fermi level the density of states, per eV and atom and averaged over about 0.1 eV, is highest (1.02) at the lower end of that range. Within 1.5 eV of the Fermi level it is lowest (0.48) at +0.05 eV.", "The remaining notes are on the crystal's structure and ground state.", "The magnetic order is undecided, since the lowest states are too close to rank with confidence."]}, "run_times": {"this_property": ["Our DFT code, r²SCAN single point with density of states (9 atoms, 12×12×12 k-mesh, 22×22×22 k-mesh for the density of states, spin-polarised): 3.0 min on 16 vCPUs (Intel Xeon)."]}}